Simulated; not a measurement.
{"formula": "Ba4MnGa2S6F4", "space_group": "Cmce", "property": "altermagnetism and spin splitting", "method": {"name": "r²SCAN", "program": "dft", "known_error": "Its classing of a given order agreed with a second analysis for all 137 antiferromagnets in our tests, so it is as sure as the calculated order and structure."}, "notes": ["These values belong to the calculated collinear order, which may well not be the real one, and another order would have others.", "The remaining notes are on the crystal's structure and ground state.", "r²SCAN can choose the wrong magnetic order, or give one to a crystal that really has none."], "caution": "The crystal's structure or ground state is in some doubt; see the notes after the results.", "structure": {"cell": {"a": 18.794, "b": 6.157, "c": 12.826}, "sites": [["Ba", "16g", 0.1724, 0.2341, 0.3744], ["Mn", "4a", 0, 0, 0], ["Ga", "8f", 0, 0.1438, 0.6737], ["S", "8f", 0, 0.2305, 0.3431], ["S", "16g", 0.1, 0.2235, 0.1029], ["F", "8d", 0.2475, 0, 0], ["F", "8e", 0.25, 0.4827, 0.25]], "relaxed_in": "r²SCAN", "starting_structure": "a measured one from the Crystallography Open Database"}, "values": {"is_altermagnet": false, "largest_spin_moment_within_a_sphere_μB": 4.4, "best_other_order_less_best_altermagnet_meV_per_magnetic_atom": -1.2}, "ground_state": {"method": "r²SCAN", "program": "dft", "energy_above_hull_meV_per_atom": 0, "magnetic_order": "antiferromagnetic"}, "notes_on_the_results": {"notes": ["In the calculated order, spins are opposed in all of the Mn–Mn pairs at 6.16 Å and in half at 7.11 Å. The real crystal's pattern can be another.", "It isn't an altermagnet, since a translation takes one spin's atoms to the other's, which makes the two spins' bands the same at every k-point. Of the orders that were searched, the best altermagnet lies 1.2 meV per Mn higher.", "The remaining notes are on the crystal's structure and ground state.", "Without a U, the gap in r²SCAN of a compound with moments on an open d shell can be several times too narrow."]}}